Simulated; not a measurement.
{"formula": "TlMgGaF6", "space_group": "Imma", "property": "orbital make-up of the electronic states", "method": {"name": "r²SCAN, with Löwdin's projections of the states", "program": "our DFT code", "known_error": "In our tests on 61 crystals, our DFT code and VASP agreed within 0.05 eV on a centre and 1 point on a share nine times in ten, but another choice of orbitals often changes a share by 10 to 60% of itself, and typically moves a centre by 0.1 eV, or by 0.3 for an early metal's d and 0.7 for a metal's p."}, "notes": ["Our DFT code projects the states on free atoms' orbitals, made orthogonal by Löwdin's method, and our own script averages over energy, so counts and shares are approximate.", "A shell's centre is the mean energy of the middle 80% of its filled states, over all its element's atoms, and its marks are the means around their 10% and 90% points. Its count includes its share of the bonds, so a formally empty shell has one too.", "What a shell has below the lowest energy that is counted, as in the 2s bands of N, O and F, is left out, so its count can be short.", "Energies are from the valence-band top, and states are counted down to −12 eV, or −17 for Tl 6s and Ga 4s. A shell may have gaps between its marks, so its centre is a mean and needn't be a level. Weight in a distant band can pull a mark far out, and the centre too.", "The shares of the highest filled and the lowest empty state are means over any states that are degenerate with them. Those within 0.3 eV can differ, since a flatter band nearby can outweigh that state.", "The rest of the states lies in shells that aren't named, such as most elements' outer s, or in no orbital, as between the atoms. Most metals' empty p shells aren't projected on, so their neighbours' counts and shares take in part of that weight.", "These states are calculated without spin–orbit coupling, which would split Tl 6p.", "The remaining notes are on the crystal's structure and ground state.", "Without spin–orbit coupling, the gap in r²SCAN of a halide of Tl or Pb is typically about 10% too narrow.", "With spin–orbit coupling a gap in r²SCAN is usually too narrow, so it needn't be nearer the real one than the gap without."], "structure": {"cell": {"a": 7.143, "b": 7.236, "c": 10.182}, "sites": [["Tl", "4e", 0, 0.25, 0.587], ["Mg", "4c", 0.25, 0.25, 0.25], ["Ga", "4a", 0, 0, 0], ["F", "4e", 0, 0.25, 0.3261], ["F", "4e", 0, 0.25, 0.9361], ["F", "16j", 0.1889, 0.0536, 0.1212]], "relaxed_in": "r²SCAN", "starting_structure": "a calculated one from the Alexandria database"}, "values": {"filled_shells": {"Tl 6s": {"electrons_per_atom": 1.9, "centre_eV": -1.29, "lower_mark_eV": -3.1, "upper_mark_eV": 0.0}, "Tl 6p": {"electrons_per_atom": 0.3, "centre_eV": -1.96, "lower_mark_eV": -3.1, "upper_mark_eV": -0.4}, "Ga 4s": {"electrons_per_atom": 0.4, "centre_eV": -5.55, "lower_mark_eV": -6.0, "upper_mark_eV": -4.1}, "Ga 4p": {"electrons_per_atom": 0.6, "centre_eV": -3.42, "lower_mark_eV": -4.5, "upper_mark_eV": -2.2}, "F 2p": {"electrons_per_atom": 5.7, "centre_eV": -1.85, "lower_mark_eV": -3.9, "upper_mark_eV": -0.7}}, "shares_within_0.3_eV_of_the_valence_band_top_percent": {"F 2p": 52, "Tl 6s": 44, "Tl 6p": 2, "the rest": 1}, "shares_within_0.3_eV_of_the_conduction_band_bottom_percent": {"Tl 6p": 85, "F 2p": 6, "Ga 4s": 1, "Ga 4p": 1, "the rest": 7}, "shares_of_the_highest_filled_state_percent": {"F 2p": 50, "Tl 6s": 45, "Tl 6p": 3, "the rest": 1}, "shares_of_the_lowest_empty_state_percent": {"Tl 6p": 86, "F 2p": 7, "Ga 4p": 1, "the rest": 7}}, "ground_state": {"method": "r²SCAN", "program": "our DFT code", "energy_above_hull_meV_per_atom": 0, "magnetic_order": "none"}, "run_times": {"this_property": ["Our DFT code, r²SCAN single point with density of states (18 atoms, 5×5×5 k-mesh, 10×10×10 k-mesh for the density of states): 22 s on 16 vCPUs (AMD EPYC)."]}}